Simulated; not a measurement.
{"formula": "LiRhGa5", "space_group": "P4/mmm", "property": "relaxed structure and formation energy", "method": {"name": "r²SCAN", "program": "dft", "known_error": "On alloys and other crystals with few anions or none in our tests, it missed measured formation enthalpies by 0.05 eV per atom and volumes by 1.5% on average. Its competing phases and elements may have used any of our builds. Put on one zero, their energies agreed within 0.13 meV per atom in nine of ten, but about one magnetic run in fifty ended in another state."}, "notes": ["The hull is built from a list of measured and predicted phases of these elements, in the same method. Most of those were relaxed by a learned potential and then loosely by DFT, which in a few left the potential's cell as it was.", "In our tests the cohesive energies of 22 transition metals missed by 0.4 eV per atom on average, and a compound carries its elements' errors in proportion.", "The states at the Fermi level are averaged over about 0.1 eV.", "A label such as Ga1 counts that element's sites, in the structure's order.", "The formation energy is relative to bcc Li, fcc Rh and α-Ga.", "Our list of phases has no other structure of this formula, so none was compared."], "values": {"formation_energy_eV_per_atom": -0.359, "energy_above_hull_meV_per_atom": 31, "cohesive_energy_eV_per_atom": 3.39, "band_gap_eV": 0.0, "states_at_fermi_level_per_eV_per_atom": 0.34, "unenhanced_sommerfeld_coefficient_mJ_per_K2_per_mol_of_atoms": 0.81, "density_g_per_cm3": 6.75, "volume_Å3_per_atom": 16.12, "magnetic_order": "none", "dimensions_of_bonding": 3, "is_polar": false, "nearest_neighbours_Å": {"Rh–Ga": 2.54, "Ga–Ga": 2.68, "Li–Ga": 2.74}, "neighbours": {"Li": "12 Ga (8 at 2.74 and 4 at 3.05 Å) and 2 Rh at 3.04 Å", "Rh": "8 Ga at 2.54 Å and 2 Li at 3.04 Å", "Ga1": "8 Ga at 2.74 Å and 4 Li at 3.05 Å [distorted cuboctahedron]", "Ga2": "2 Rh at 2.54 Å, 7 Ga (1 at 2.68, 2 at 2.74 and 4 at 3.05 Å) and 2 Li at 2.74 Å"}, "lowest_mixture_of_other_formulas": [{"formula": "Li2Ga7", "space_group": "Cm", "share_of_atoms": 0.514, "formation_energy_eV_per_atom": -0.233, "structure_is_from": "the Materials Project"}, {"formula": "RhGa2", "space_group": "Pnma", "share_of_atoms": 0.343, "formation_energy_eV_per_atom": -0.578, "structure_is_from": "OQMD"}, {"formula": "LiRhGa3", "space_group": "Pm-3m", "share_of_atoms": 0.143, "formation_energy_eV_per_atom": -0.506, "structure_is_by_analogy": true}], "energy_above_that_mixture_meV_per_atom": 31}, "structure": {"cell": {"a": 4.31, "c": 6.076}, "sites": [["Li", "1a", 0, 0, 0], ["Rh", "1b", 0, 0, 0.5], ["Ga", "1c", 0.5, 0.5, 0], ["Ga", "4i", 0, 0.5, 0.2796]], "relaxed_in": "r²SCAN", "before_relaxation": {"source": "a calculated one from the Alexandria database", "space_group": "P4/mmm", "cell": {"a": 4.469, "c": 5.835}, "sites": [["Li", "1a", 0, 0, 0], ["Rh", "1b", 0, 0, 0.5], ["Ga", "1c", 0.5, 0.5, 0], ["Ga", "4i", 0, 0.5, 0.2722]]}}, "notes_on_the_results": {"notes": ["DFT reaches this structure both by itself and after a learned potential has taken the relaxation's first steps. No distortion of lower symmetry was looked for, except any that an order of spins or orbitals brings, so the crystal may be unstable against one.", "The relaxed crystal is itself among the listed phases, one from Alexandria.", "No lower state came from starting with parallel or opposed spins."]}, "run_times": {"relaxation_and_ground_state": ["The learned potential PET-MAD, first guess at the structure, which DFT may not use (7 atoms): 10 s on 4 vCPUs (Intel Xeon).", "r²SCAN single point, 10 runs: from 7 s (7 atoms, 256 k-points, light settings) to 40 s (14 atoms, 128 k-points, spin-polarised, light settings) on 4 vCPUs (Intel Xeon), summing to 3.2 min.", "r²SCAN relaxation, 4 runs (7 atoms): from 11 s (150 k-points, 5 steps) to 19 s (360 k-points, 7 steps) on 4 vCPUs (Intel Xeon), summing to 56 s.", "r²SCAN relaxation (7 atoms, 768 k-points, 6 steps): 10 s on 16 vCPUs (Intel Xeon).", "r²SCAN single point with band energies (7 atoms, 392 k-points, bands at 193 k-points): 28 s on 4 vCPUs (Intel Xeon).", "Together these used 22 vCPU-minutes."]}}